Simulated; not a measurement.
{"material": "amorphous PrYO₃ on 4H-SiC", "family": "amorphous insulators on GaN and silicon carbide", "design": {"channel": "4H-SiC", "host": "Y", "guest": "Pr", "share": 0.5, "nitrogen": 0}, "what": "band alignment of amorphous PrYO₃ on 4H-SiC(0001)", "method": "The line-up is the mean of 10 stacks in r²SCAN, and the insulator's edges are the median of 6 vibrating cells in dielectric-dependent PBE0. All were quenched with the learned potential PET-MAD. The channel's edges are HSE06's, with spin–orbit coupling. The code is our DFT code, but for the channel's lattice and spin–orbit shift and the permittivity, which are VASP's. The interfaces are abrupt, with no interlayer. A stack has a gap if r²SCAN gives it over 0.3 eV at its one k-point. The others are averaged in, and the barriers are unsound if they are the majority. The optical permittivity is from r²SCAN in VASP.", "check_against_measurements": {"summary": "Barriers for holes were compared with 18 photoemission values from three groups, mostly of simple oxides on GaN. A change of insulator within one group's values was 0.63 eV off, against 1.03 eV for predicting no change, but among the metal oxides alone it was hardly better than predicting no change. Barriers for electrons failed the same check (1.6 eV off, no better than no change), and oxynitrides, the interface's own dipole and the other properties are unchecked.", "properties": {"barrier for holes": {"bar": "missed, with an error in a change of 0.63 eV, where 0.5 was allowed and predicting no change gives 1.03", "least_change_taken_as_resolved": "0.65 eV"}}, "failed": {"barrier for electrons": "an error in a change of 1.63 eV, against a bar of 0.50 and 1.60 for predicting no change"}}, "known_limit": "Against 12 measured cases on GaN and SiC, ten of this method's conduction edges were within about 0.8 eV, as often high as low. MgO's was about 3 eV too low, and that of an oxide of Al and Ti 1.5 eV too high. So a change in the barrier for electrons between insulators was no better than predicting none. Where our DFT code holds a lanthanide's 4f shell in the core, it uses pslibrary's PAW files with an added f projector. That projector was set by agreement with VASP, so a repeat in VASP isn't wholly independent.", "caveats": ["The learned potential treated Pr as La. DFT has Pr with its 4f shell in the core, so the edges leave out any 4f levels.", "By our own rule, a cell is partly crystallised if its cations' strongest Bragg peak is over half a perfect crystal's. Glassy ones have 0.15 to 0.4 of it, and some lie between.", "The hybrid's gaps of these glasses can miss those of real films by about 2 eV either way. Silica's is 9.9 eV against a measured 8.9 (Afanas'ev and Stesmans, 2000), and MgO's barriers on GaN are 2.3 eV for holes and 0.1 for electrons, against a measured 1.2 and 2.8 (Supardan and colleagues, 2019)."], "percent_of_stacks_with_a_gap": 100.0, "channel_gap_ev": 3.137, "values": {"electron_barrier_ev": 0.082, "hole_barrier_ev": 2.163, "insulator_gap_ev": 5.382, "density_g_cm3": 5.571, "optical_permittivity": 3.92}, "standard_errors_of_sampling": {"electron_barrier_ev": 0.164, "hole_barrier_ev": 0.136, "insulator_gap_ev": 0.113, "density_g_cm3": 0.073, "optical_permittivity": 0.051}, "partly_crystallised_but_counted_with_the_rest": {"stacks": "2 of 10", "cells_of_the_glass": "2 of 6"}, "definitions": "The barrier for holes is the channel's valence edge less the insulator's, and that for electrons is the insulator's conduction edge less the channel's. By our own rule, the glass's valence edge passes over one filled level for every 20 anions, which in oxides usually puts it 0.2 to 0.7 eV under the highest, and with nitrogen can put it further. Its conduction edge passes over up to as many empty levels that are spread over fewer than ten atoms.", "run_times": ["r²SCAN and HSE06 on the channel's crystal in our DFT code (8 atoms): 8 s on 16 vCPUs (Intel Xeon).", "melt, quench and vibrations of the glass with PET-MAD, 6 runs (95 atoms): 1,879 to 1,915 s each on 4 vCPUs (AMD EPYC).", "r²SCAN relaxation of the glass in our DFT code, 6 runs (95 atoms): 164 to 748 s each on 16 vCPUs (AMD EPYC, Intel Xeon).", "levels of the glass in our DFT code, once with HSE06 and twice with dielectric-dependent PBE0, 6 runs (95 atoms): 259 to 414 s each on 16 vCPUs (AMD EPYC).", "melt and quench of the insulator on the channel with PET-MAD, 10 runs (270 atoms): 901 to 5,745 s each on 16 vCPUs (AMD EPYC, Intel Xeon).", "r²SCAN relaxation of the stack in our DFT code, 10 runs (366 atoms): 202 to 767 s each on 16 vCPUs (AMD EPYC, Intel Xeon)."]}